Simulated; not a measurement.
{"title": "Electromigration barriers: the Ni adatom on Ni2Al3(11-20)", "crystal": {"formula": "Ni2Al3", "structure": "D513", "space group": "P-3m1 (164)", "r²SCAN conventional cell's edges in Å, and its angles": [4.006, 4.006, 4.866, 90.0, 90.0, 120.0]}, "face": "An ideal cut, bare and relaxed, with no search for a reconstruction or segregation. It has Al and Ni outermost.", "method": "Plane-wave PAW DFT, in a periodic slab of 100 atoms, 8.0 Å thick, with its lowest layers held, about 15 Å of vacuum and a dipole correction, at the perfect crystal's lattice at 0 K, with no spin–orbit coupling or zero-point energy. The learned potential PET-MAD proposed the starting structures, and gives none of the values. Structures and vibrations are r²SCAN's, without spin, with 0.25 eV of Gaussian smearing and k-points about 0.23 Å⁻¹ apart. Energies are single points on an interpolated mesh that is twice as fine, extrapolated from 0.15 eV of smearing to none, each with a search for lower electronic and magnetic states at 0.26 Å⁻¹. PBEsol and RPBE take those structures, scaled to their own volumes of the crystal. The smooth cutoff's middle is 480 eV in r²SCAN and 360 eV in the others. The vibrations of the saddle of hop 4, the saddle of hop 6 and the saddle of hop 7 were run separately, in 30 minutes on an H100, and aren't among its listed runs.", "lab_check": "This method missed its lab check. The main method differed from 11 measured barriers of a metal's own adatom, on faces of Al, Cu, Ir, Rh and W, by 22% on average (9 too high), and gave no value for 1 more. Our limit for passing is 20%. Vacancies, formation energies and compounds' faces are unchecked.", "our_tests": "In r²SCAN, on pure metals, larger slabs moved 47 defects' easiest barriers on average by 5% of their mean size (0.29 eV at most, and 8 by over 10%), their formation energies by 10% (0.22 eV, and 22), and 39 activation energies by 4% (0.28 eV, and 7). Denser k-points moved barriers and activation energies by under 1% on average, and δD's prefactor by up to twofold. Compounds' faces weren't tested so. A search can miss a lower form or route. ", "about": "As this defect travels it carries 1 Ni atom with it. A migration barrier is the highest saddle of the lowest route found on which the defect advances without end, over the lowest form that has the same atoms, which needn't lie on that route. How much it carries depends on its number too, so the activation energy adds its formation energy, with atoms taken from or given to the bulk. That is an effective energy at 300 °C, with the chemical potentials that the bulk's single defects set at the exact composition. δD is its number per area in equilibrium, with its vibrations' entropy, times its diffusion coefficient and an atom's volume, on a terrace with no steps or thermal expansion. Neither δD nor the activation energy is given where it forms for under 0.15 eV in this slab, since a face with so cheap a defect wouldn't stay as it was cut. Rates are from classical harmonic transition-state theory, with the forms in equilibrium with each other, and are poor for barriers under about 0.15 eV. All methods use r²SCAN's vibrations of all the free atoms, in which any mode under 0.9 THz counts as that, but for a saddle's unstable one. Diffusion is that of a walk on the listed hops. A hop with no prefactor of its own takes that of r²SCAN's limiting one, and a form with no vibrations of its own takes the entropy of r²SCAN's lowest. The walk's count of parallel paths can be threefold off. The temperatures stand for a working chip, an accelerated test and the hottest step in making its wiring, at zero pressure. The current's force isn't calculated here. Lengths are in Å, volumes in Å³, charges in e and moments in μB. Directions have three indices. Bader charges are rough, and are left out where the program found their basins unstable.", "search": {"about": "The potential tried the extra atom's hops, alone and in exchange with a neighbour. The defect could have at most two further misplaced atoms or empty sites, within about 5 Å, and no deeper than 1.6 Å. That width left out its displaced neighbours. A second search, from another seed, went on from the first. It sought no saddle over 7 eV. r²SCAN screened the likely hops by single points, and refined the lowest routes by climbing-image elastic bands.", "on the potential": {"forms": 6, "elastic bands": 143}, "in r²SCAN": {"single points": 17, "relaxations": 5, "elastic bands": 7}}, "effective formation energy of its lowest form, eV": {"r²SCAN": 0.3}, "supercell": [[9.7328, -6.9386, 0.0], [9.7328, 6.9386, 0.0], [0.0, 0.0, 23.0]], "top layers of the clean face, in r²SCAN": {"Al": {"mean Bader charge": 1.4}, "Ni": {"mean Bader charge": -2.39}}, "forms, with energies over each method's lowest": [{"form": 1, "energy, eV": {"r²SCAN": 0.0, "PBEsol": 0.0, "RPBE": 0.0}, "in r²SCAN": {"parts": [{"part": "Ni adatom", "height over the top": -0.19, "straight beneath": "no atom", "neighbours": {"Al": "2 at 2.38, 2 at 2.46, 2 at 2.48", "Ni": "2 at 2.76, 2 at 2.80"}, "Bader charge": -1.75}], "structure": {"elements, in order": "Al24Ni16Al36Ni25", "positions": [[12.8878, -4.6257, 6.5], [11.4443, -2.3129, 6.5], [0.0, 0.0, 6.5], [12.8878, -1.1564, 8.503], [1.7115, 1.1564, 8.503], [9.7328, -3.4693, 8.503], [8.0214, 2.3129, 6.5], [6.5779, 4.6257, 6.5], [4.8664, 0.0, 6.5], [17.7542, -1.1564, 8.503], [6.5779, 1.1564, 8.503], [4.8664, 3.4693, 8.503], [12.8878, 2.3129, 6.5], [11.4443, 4.6257, 6.5], [9.7328, 0.0, 6.5], [3.155, -1.1564, 8.503], [11.4443, 1.1564, 8.503], [9.7328, 3.4693, 8.503], [8.0214, -4.6257, 6.5], [6.5779, -2.3129, 6.5], [14.5993, 0.0, 6.5], [8.0214, -1.1564, 8.503], [16.3107, 1.1564, 8.503], [4.8664, -3.4693, 8.503], [10.4439, -4.6257, 6.5], [13.8881, -2.3129, 6.5], [10.4439, -1.1564, 8.503], [4.1553, 1.1564, 8.503], [5.5775, 2.3129, 6.5], [9.0217, 4.6257, 6.5], [15.3104, -1.1564, 8.503], [9.0217, 1.1564, 8.503], [10.4439, 2.3129, 6.5], [4.1553, -2.3129, 6.5], [10.4439, 5.7822, 8.503], [13.8881, 1.1564, 8.503], [15.3104, 2.3129, 6.5], [9.0217, -2.3129, 6.5], [5.5775, -1.1564, 8.503], [9.0217, -5.7822, 8.503], [12.8934, -4.6196, 10.479], [11.4504, -2.3058, 10.5092], [-0.0118, 0.0006, 10.4963], [12.8903, -1.1517, 12.5355], [1.6972, 1.1993, 12.4315], [9.7373, -3.48, 12.4983], [11.4682, -2.3792, 14.4823], [-0.0326, -0.052, 14.5769], [8.0183, 2.3078, 10.5126], [6.5812, 4.6314, 10.5133], [4.8789, 0.0, 10.4957], [17.7541, -1.1522, 12.5407], [6.5786, 1.1531, 12.5398], [4.8376, 3.4682, 12.4814], [8.0116, 2.3251, 14.5016], [6.5877, 4.6151, 14.5021], [4.9023, 0.0532, 14.5768], [12.8819, 2.3061, 10.5091], [11.4385, 4.6194, 10.4788], [9.7313, -0.0035, 10.5021], [3.1695, -1.1993, 12.4304], [11.4421, 1.1526, 12.5348], [9.7604, 3.4708, 12.4806], [12.8644, 2.3797, 14.482], [11.4127, 4.6133, 14.596], [9.7689, -0.0071, 14.5367], [8.0127, -4.6299, 10.5105], [6.5871, -2.3088, 10.5104], [14.6006, 0.0036, 10.5021], [8.0396, -1.1659, 12.5426], [16.2928, 1.1662, 12.5426], [4.863, -3.4584, 12.4983], [8.0187, -4.5893, 14.4855], [6.5811, -2.3487, 14.4862], [14.5637, 0.0071, 14.5365], [12.9198, -4.6115, 14.5984], [10.4445, -4.6235, 10.4921], [13.8875, -2.307, 10.4968], [10.4595, -1.1521, 12.4852], [4.1401, 1.1299, 12.4934], [10.475, -4.7087, 14.4461], [13.9147, -2.3468, 14.4377], [5.5814, 2.3065, 10.5081], [9.0178, 4.6326, 10.5076], [15.3128, -1.1384, 12.4943], [9.0193, 1.1387, 12.4939], [5.5931, 2.3755, 14.421], [9.0064, 4.565, 14.4206], [10.4446, 2.307, 10.4963], [4.1552, -2.3154, 10.4919], [10.4598, 5.8089, 12.493], [13.8729, 1.1525, 12.4852], [10.4178, 2.3466, 14.4372], [4.1253, -2.2287, 14.4445], [15.311, 2.3168, 10.5012], [9.0215, -2.3166, 10.5013], [5.6018, -1.1386, 12.496], [8.998, -5.7991, 12.4967], [15.2635, 2.3573, 14.4409], [9.0688, -2.3567, 14.4411], [12.1685, -6.9383, 14.3449]]}}}, {"form": 2, "energy, eV": {"r²SCAN": 2.19, "PBEsol": 2.36, "RPBE": 2.02}, "in r²SCAN": {"parts": [{"part": "Ni adatom", "height over the top": 1.64, "straight beneath": "Al, 3.7 down", "neighbours": {"Ni": "2 at 2.25", "Al": "1 at 2.57, 1 at 2.61"}, "moment": 0.94}]}}, {"form": 3, "energy, eV": {"r²SCAN": 2.23, "PBEsol": 2.29, "RPBE": 1.85}, "in r²SCAN": {"parts": [{"part": "Ni adatom", "height over the top": 1.68, "straight beneath": "no atom", "neighbours": {"Ni": "1 at 2.25", "Al": "1 at 2.29, 1 at 2.32"}, "moment": 0.46}]}}, {"form": 4, "energy, eV": {"r²SCAN": 2.28, "PBEsol": 2.38, "RPBE": 1.97}, "in r²SCAN": {"parts": [{"part": "Ni adatom", "height over the top": 1.55, "straight beneath": "no atom", "neighbours": {"Al": "1 at 2.23, 1 at 2.25", "Ni": "1 at 2.38, 1 at 2.83"}, "moment": 0.66}]}}], "hops, with energies likewise": [{"hop": 1, "from form": 4, "to form": 4, "moves": ["Ni goes 0.61 Å"], "saddle, eV": {"r²SCAN": 2.28, "PBEsol": 2.38, "RPBE": 1.97}, "note": "Its highest point is an end."}, {"hop": 2, "from form": 2, "to form": 4, "moves": ["Ni goes 2.69 Å"], "saddle, eV": {"r²SCAN": 2.31, "PBEsol": 2.48, "RPBE": 2.11}, "r²SCAN Vineyard prefactor from form 1, THz": 17.0, "note": "To within 0.15 Å, its saddle is also that of hop 3, and they share its rate in the diffusion."}, {"hop": 3, "from form": 4, "to form": 2, "moves": ["Ni goes 2.19 Å"], "saddle, eV": {"r²SCAN": 2.31, "PBEsol": 2.48, "RPBE": 2.11}, "r²SCAN Vineyard prefactor from form 1, THz": 17.0, "note": "To within 0.15 Å, its saddle is also that of hop 2, and they share its rate in the diffusion."}, {"hop": 4, "from form": 3, "to form": 2, "moves": ["Ni goes 1.94 Å"], "saddle, eV": {"r²SCAN": 2.37, "PBEsol": 2.55, "RPBE": 2.15}, "r²SCAN Vineyard prefactor from form 1, THz": 13.0}, {"hop": 5, "from form": 1, "to form": 3, "moves": ["Ni goes 3.69 Å"], "saddle, eV": {"r²SCAN": 2.45, "PBEsol": 2.68, "RPBE": 2.24}, "r²SCAN Vineyard prefactor from form 1, THz": 15.0}, {"hop": 6, "from form": 1, "to form": 3, "moves": ["Ni goes 3.2 Å"], "saddle, eV": {"r²SCAN": 2.69, "PBEsol": 2.72, "RPBE": 2.22}, "r²SCAN Vineyard prefactor from form 1, THz": 24.0}, {"hop": 7, "from form": 4, "to form": 1, "moves": ["Ni goes 3.78 Å"], "saddle, eV": {"r²SCAN": 2.6, "PBEsol": 2.78, "RPBE": 2.35}, "r²SCAN Vineyard prefactor from form 1, THz": 19.0}], "directions": {"along [001]": {"the hops in one period of r²SCAN's route, each in some orientation and sense": [2, 1, 2], "limiting hop": {"r²SCAN": 2, "PBEsol": 2, "RPBE": 2}, "migration barrier, eV": {"r²SCAN": 2.31, "PBEsol": 2.48, "RPBE": 2.11, "spread": "0.37 eV, or 16% of their mean size"}, "form 1 isn't on this route, whose barrier from its own lowest form is, in eV": {"r²SCAN": 0.12, "PBEsol": 0.12, "RPBE": 0.14}, "activation energy, with its formation, eV": {"r²SCAN": 2.61, "PBEsol": 2.8, "RPBE": 2.37, "spread": "0.43 eV, or 17% of their mean size"}, "rates": {"r²SCAN unstable mode, i THz": 1.9, "r²SCAN Vineyard prefactor from form 1, in the fixed cell, THz": 17.0, "log10 of the passages over one such saddle each way, per second, over the number of defects in the lowest form": {"100 °C": {"r²SCAN": -18.0, "PBEsol": -20.3, "RPBE": -15.3, "spread": 5.0}, "300 °C": {"r²SCAN": -7.1, "PBEsol": -8.6, "RPBE": -5.3, "spread": 3.3}, "400 °C": {"r²SCAN": -4.1, "PBEsol": -5.4, "RPBE": -2.6, "spread": 2.8}}}, "log10 of the defect's own diffusion coefficient at 300 °C, in cm²/s": {"r²SCAN": -22.0, "PBEsol": -23.5, "RPBE": -20.2}, "log10 of δD, in cm³/s": {"100 °C": {"r²SCAN": -44.9, "PBEsol": -47.4, "RPBE": -41.6, "spread": 5.8}, "300 °C": {"r²SCAN": -32.6, "PBEsol": -34.2, "RPBE": -30.4, "spread": 3.8}, "400 °C": {"r²SCAN": -29.2, "PBEsol": -30.6, "RPBE": -27.3, "spread": 3.3}}, "limiting saddle, in r²SCAN": {"moving atoms": [{"element": "Ni", "off the straight line": 0.03, "neighbours": {"Ni": "1 at 2.20, 1 at 2.60", "Al": "1 at 2.25, 1 at 2.79"}, "Bader charge": -0.44, "moment": 0.9}], "structure": {"elements, in order": "Al24Ni16Al36Ni25", "positions": [[12.8878, -4.6257, 6.5], [11.4443, -2.3129, 6.5], [0.0, 0.0, 6.5], [12.8878, -1.1564, 8.503], [1.7115, 1.1564, 8.503], [9.7328, -3.4693, 8.503], [8.0214, 2.3129, 6.5], [6.5779, 4.6257, 6.5], [4.8664, 0.0, 6.5], [17.7542, -1.1564, 8.503], [6.5779, 1.1564, 8.503], [4.8664, 3.4693, 8.503], [12.8878, 2.3129, 6.5], [11.4443, 4.6257, 6.5], [9.7328, 0.0, 6.5], [3.155, -1.1564, 8.503], [11.4443, 1.1564, 8.503], [9.7328, 3.4693, 8.503], [8.0214, -4.6257, 6.5], [6.5779, -2.3129, 6.5], [14.5993, 0.0, 6.5], [8.0214, -1.1564, 8.503], [16.3107, 1.1564, 8.503], [4.8664, -3.4693, 8.503], [10.4439, -4.6257, 6.5], [13.8881, -2.3129, 6.5], [10.4439, -1.1564, 8.503], [4.1553, 1.1564, 8.503], [5.5775, 2.3129, 6.5], [9.0217, 4.6257, 6.5], [15.3104, -1.1564, 8.503], [9.0217, 1.1564, 8.503], [10.4439, 2.3129, 6.5], [4.1553, -2.3129, 6.5], [10.4439, 5.7822, 8.503], [13.8881, 1.1564, 8.503], [15.3104, 2.3129, 6.5], [9.0217, -2.3129, 6.5], [5.5775, -1.1564, 8.503], [9.0217, -5.7822, 8.503], [12.8836, -4.6309, 10.503], [11.4457, -2.3142, 10.4999], [-0.0003, 0.0, 10.4976], [12.9132, -1.1271, 12.4756], [1.7165, 1.1415, 12.5177], [9.7208, -3.4627, 12.4835], [12.8326, -4.543, 14.5887], [11.5217, -2.1852, 14.4258], [-0.0422, -0.0393, 14.5254], [8.0128, 2.3051, 10.5055], [6.5817, 4.6239, 10.5017], [4.865, 0.0015, 10.5085], [17.7584, -1.1603, 12.5175], [6.5672, 1.1568, 12.5456], [4.8477, 3.4681, 12.4842], [8.0003, 2.346, 14.5026], [6.594, 4.591, 14.4868], [4.8496, 0.0035, 14.5522], [12.884, 2.309, 10.5044], [11.4516, 4.6279, 10.5039], [9.7303, -0.0005, 10.4994], [3.1626, -1.1634, 12.5398], [11.4386, 1.1626, 12.5405], [9.7283, 3.4603, 12.4814], [12.8812, 2.3472, 14.4965], [11.4536, 4.5803, 14.4899], [9.6871, 0.0189, 14.5386], [8.0185, -4.6322, 10.5028], [6.5848, -2.3053, 10.5097], [14.6156, 0.0046, 10.4906], [8.0291, -1.1696, 12.5539], [16.314, 1.1561, 12.5276], [4.8726, -3.4653, 12.4845], [7.9943, -4.6078, 14.5158], [6.5945, -2.3537, 14.5083], [14.5993, 0.0086, 14.5322], [10.4501, -4.6248, 10.4939], [13.8837, -2.3086, 10.4945], [10.4506, -1.1404, 12.4967], [4.1365, 1.1459, 12.5023], [13.9307, -2.3122, 14.4166], [5.5781, 2.31, 10.5007], [9.0179, 4.6241, 10.4937], [15.3284, -1.1402, 12.4767], [9.0041, 1.1399, 12.4816], [5.5273, 2.3399, 14.4431], [9.0398, 4.594, 14.4277], [10.4464, 2.3092, 10.4968], [4.1552, -2.3089, 10.4984], [10.457, 5.7812, 12.478], [13.8858, 1.1512, 12.4738], [10.4169, 2.3296, 14.4378], [4.1818, -2.3348, 14.4404], [15.3167, 2.3151, 10.4961], [9.0184, -2.3105, 10.5019], [5.5937, -1.1436, 12.4989], [9.0175, -5.7923, 12.4841], [15.2911, 2.3316, 14.4309], [9.0938, -2.3668, 14.5174], [10.8039, -3.4418, 16.1512], [10.3694, -4.7, 14.3938]]}}}, "across [001]": {"the hops in one period of r²SCAN's route, each in some orientation and sense": [5, 4, 4, 5], "limiting hop": {"r²SCAN": 5, "PBEsol": 5, "RPBE": 6}, "migration barrier, eV": {"r²SCAN": 2.45, "PBEsol": 2.68, "RPBE": 2.22, "spread": "0.47 eV, or 19% of their mean size"}, "activation energy, with its formation, eV": {"r²SCAN": 2.75, "PBEsol": 3.0, "RPBE": 2.48, "spread": "0.52 eV, or 19% of their mean size"}, "rates": {"r²SCAN unstable mode, i THz": 2.6, "r²SCAN Vineyard prefactor from form 1, in the fixed cell, THz": 15.0, "prefactor in a method with another limiting hop or lowest form, from r²SCAN's vibrations of those, as used, THz": {"RPBE": 24.0}, "log10 of the passages over one such saddle each way, per second, over the number of defects in the lowest form": {"100 °C": {"r²SCAN": -19.9, "PBEsol": -23.1, "RPBE": -16.6, "spread": 6.5}, "300 °C": {"r²SCAN": -8.3, "PBEsol": -10.4, "RPBE": -6.1, "spread": 4.3}, "400 °C": {"r²SCAN": -5.1, "PBEsol": -6.9, "RPBE": -3.2, "spread": 3.7}}}, "log10 of the defect's own diffusion coefficient at 300 °C, in cm²/s": {"r²SCAN": -23.0, "PBEsol": -24.8, "RPBE": -20.8}, "log10 of δD, in cm³/s": {"100 °C": {"r²SCAN": -46.6, "PBEsol": -49.7, "RPBE": -42.7, "spread": 7.0}, "300 °C": {"r²SCAN": -33.6, "PBEsol": -35.5, "RPBE": -31.0, "spread": 4.5}, "400 °C": {"r²SCAN": -30.0, "PBEsol": -31.6, "RPBE": -27.8, "spread": 3.8}}, "limiting saddle, in r²SCAN": {"moving atoms": [{"element": "Ni", "off the straight line": 0.62, "neighbours": {"Ni": "1 at 2.18", "Al": "1 at 2.26, 1 at 3.11, 1 at 3.12"}, "Bader charge": -0.48, "moment": 0.95}], "structure": {"elements, in order": "Al24Ni16Al36Ni25", "positions": [[12.8878, -4.6257, 6.5], [11.4443, -2.3129, 6.5], [0.0, 0.0, 6.5], [12.8878, -1.1564, 8.503], [1.7115, 1.1564, 8.503], [9.7328, -3.4693, 8.503], [8.0214, 2.3129, 6.5], [6.5779, 4.6257, 6.5], [4.8664, 0.0, 6.5], [17.7542, -1.1564, 8.503], [6.5779, 1.1564, 8.503], [4.8664, 3.4693, 8.503], [12.8878, 2.3129, 6.5], [11.4443, 4.6257, 6.5], [9.7328, 0.0, 6.5], [3.155, -1.1564, 8.503], [11.4443, 1.1564, 8.503], [9.7328, 3.4693, 8.503], [8.0214, -4.6257, 6.5], [6.5779, -2.3129, 6.5], [14.5993, 0.0, 6.5], [8.0214, -1.1564, 8.503], [16.3107, 1.1564, 8.503], [4.8664, -3.4693, 8.503], [10.4439, -4.6257, 6.5], [13.8881, -2.3129, 6.5], [10.4439, -1.1564, 8.503], [4.1553, 1.1564, 8.503], [5.5775, 2.3129, 6.5], [9.0217, 4.6257, 6.5], [15.3104, -1.1564, 8.503], [9.0217, 1.1564, 8.503], [10.4439, 2.3129, 6.5], [4.1553, -2.3129, 6.5], [10.4439, 5.7822, 8.503], [13.8881, 1.1564, 8.503], [15.3104, 2.3129, 6.5], [9.0217, -2.3129, 6.5], [5.5775, -1.1564, 8.503], [9.0217, -5.7822, 8.503], [12.8812, -4.6314, 10.5108], [11.4446, -2.3087, 10.5064], [0.0038, -0.0002, 10.5047], [12.8849, -1.1613, 12.532], [1.7073, 1.1581, 12.5441], [9.7299, -3.462, 12.4887], [11.4461, -2.331, 14.5037], [-0.0013, 0.0122, 14.5497], [8.0165, 2.3114, 10.5074], [6.5834, 4.6302, 10.5059], [4.8677, -0.0007, 10.5041], [17.7654, -1.157, 12.5351], [6.5745, 1.1611, 12.5415], [4.8587, 3.4799, 12.473], [8.0173, 2.3762, 14.4889], [6.5964, 4.6242, 14.5029], [4.8841, 0.0658, 14.5505], [12.8832, 2.308, 10.5024], [11.4466, 4.6275, 10.496], [9.7215, -0.0008, 10.4993], [3.1539, -1.1728, 12.5049], [11.4314, 1.1443, 12.5202], [9.7508, 3.4763, 12.488], [12.8595, 2.3374, 14.4426], [11.4697, 4.6259, 14.5834], [9.7293, 0.0146, 14.5435], [8.0178, -4.6268, 10.5048], [6.5819, -2.3035, 10.5087], [14.6, -0.0038, 10.494], [8.0064, -1.1617, 12.5539], [16.3093, 1.1497, 12.5277], [4.8881, -3.4839, 12.447], [7.9995, -4.5678, 14.4826], [6.5547, -2.3247, 14.5715], [14.5897, -0.0013, 14.535], [12.8687, -4.5616, 14.4801], [10.446, -4.6276, 10.5005], [13.8812, -2.3094, 10.4915], [10.4389, -1.1408, 12.4876], [4.144, 1.1434, 12.5022], [10.411, -4.5924, 14.4369], [13.9105, -2.3216, 14.4309], [5.5789, 2.3067, 10.5023], [9.0202, 4.6286, 10.5004], [15.3215, -1.141, 12.4803], [9.0088, 1.1475, 12.4861], [5.5646, 2.3865, 14.4179], [9.0602, 4.6199, 14.4412], [10.4461, 2.3102, 10.4989], [4.1521, -2.3087, 10.4808], [10.4645, 5.798, 12.499], [13.8783, 1.1304, 12.4765], [10.4253, 2.3447, 14.4326], [4.1526, -2.3996, 14.382], [15.3168, 2.3044, 10.4876], [9.014, -2.3102, 10.4994], [5.5744, -1.1443, 12.5082], [9.0128, -5.7902, 12.4891], [15.2768, 2.3275, 14.4165], [9.031, -2.3169, 14.448], [13.8743, -8.1847, 16.2344]]}}}}, "for reference, copper's adatom on (111), calculated alike": {"migration barrier, eV": {"r²SCAN": 0.05, "PBEsol": 0.05, "RPBE": 0.05}, "activation energy, with its formation, eV": {"r²SCAN": 0.94, "PBEsol": 0.99, "RPBE": 0.75}}, "doubts": ["Some of these results are doubtful; see the notes after them."], "notes_on_the_results": {"doubts": ["The search found other magnetic states, lower by up to 0.23 eV in r²SCAN and 0.04 eV in RPBE. Their energies are used, but their structures weren't relaxed again. r²SCAN tends to overstate metals' magnetism.", "In r²SCAN the Al adatom on (11-20) forms for under 0.15 eV, so in equilibrium this face wouldn't stay as it was cut."]}, "run_times": ["r²SCAN relaxation of the crystal, and its stresses in each functional, in the DFT code (5 atoms): 54 s on 16 vCPUs (AMD EPYC).", "r²SCAN relaxation of the clean face in the DFT code (25 atoms): 19 s on 16 vCPUs (AMD EPYC).", "r²SCAN relaxation (100 atoms): 105 s on 16 vCPUs (Intel Xeon).", "r²SCAN single point, with a search for lower electronic states, in the DFT code (100 atoms): 579 s on 16 vCPUs (AMD EPYC).", "PBEsol single point, with a search for lower electronic states, in the DFT code (100 atoms): 171 s on 16 vCPUs (Intel Xeon).", "RPBE single point, with a search for lower electronic states, in the DFT code (100 atoms): 351 s on 16 vCPUs (Intel Xeon).", "r²SCAN vibrations in the DFT code (100 atoms): 1,931 s on 16 vCPUs (AMD EPYC).", "search for forms and paths on a learned potential, 2 runs (101 atoms): 1,063 to 1,664 s each on 16 vCPUs (AMD EPYC, Intel Xeon).", "r²SCAN single points on proposed structures in the DFT code, 3 runs (101 atoms): 16 to 33 s each on one H100.", "r²SCAN relaxation, 5 runs (101 atoms): 9 to 18 s each on one H100.", "r²SCAN climbing-image elastic band in the DFT code, 7 runs (101 atoms): 21 to 36 s each on one H100.", "r²SCAN single point, with a search for lower electronic states, in the DFT code, 10 runs (101 atoms): 25 to 63 s each on one H100.", "PBEsol single point, with a search for lower electronic states, in the DFT code, 10 runs (101 atoms): 14 to 22 s each on one H100.", "RPBE single point, with a search for lower electronic states, in the DFT code, 10 runs (101 atoms): 15 to 23 s each on one H100.", "r²SCAN vibrations, for some of the atoms, in the DFT code, 14 runs (101 atoms): 138 to 170 s each on one H100."]}